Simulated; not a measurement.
{"formula": "Pd5TlSe", "space_group": "P4/mmm", "property": "optical response and colour of a metal", "method": {"name": "r²SCAN", "program": "dft", "known_error": "In our tests on 21 metals, its reflectance near 633 nm missed the measured one by 4 percentage points in the median, but by 19 to 28 in copper, TiN and AuAl₂, and in an earlier test by 38 in VN."}, "notes": ["The spectrum is that of independent particles, without local fields or spin–orbit coupling. The free electrons' damping isn't calculated, but taken as 0.1 eV. The transitions between bands are smeared by 0.1 eV, and their lifetimes, which would smooth peaks and dips, are left out.", "A reflectance is a flat surface's at normal incidence, and the colour is that of its mirror reflection in daylight. They and ε are means over polarisations. The film is free-standing and has that mean ε, and the sunlight is AM1.5G. The sphere is far smaller than the wavelength, and a value for a range is a mean over photon energy.", "The lowest plasmon is taken as the first energy at which ε₁ rises through zero with an ε₂ under 2, or under 5 if that zero is sharp."], "values": {"unscreened_plasma_energy_of_free_electrons_eV": 3.42, "least_unscreened_plasma_energy_over_polarisations_eV": 3.33, "polarisation_of_plasmon_and_onset": "none, as they are those of the mean ε", "lowest_plasmon_eV": null, "interband_onset_eV": null, "reflectance_percent": {"450 nm": 55, "550 nm": 59, "633 nm": 61, "650 nm": 62}, "permittivity_at_633_nm": {"ε1": -6.3, "ε2": 22}, "interband_ε2": {"0.5 eV": 33, "0.75 eV": 32, "1 eV": 34, "1.25 eV": 39, "1.5 eV": 37, "2 eV": 22, "3 eV": 10, "5 eV": 5.6}, "plasmonic_quality_−ε1/ε2_at_633_nm": 0.28, "colour_CIELAB": {"L*": 81, "a*": 1, "b*": 3, "C*": 3}, "sunlight_absorbed_by_an_opaque_piece_percent": 40, "daylight_through_a_10_nm_film_percent": 23, "width_of_hyperbolic_range_eV": 0.0, "absorption_of_a_small_sphere_in_water_um2_per_um3": {"400 to 700 nm": 18, "700 to 1350 nm": 3.8}, "mean_interband_ε2_from_800_to_2500_nm": 35}, "structure": {"cell": {"a": 4.071, "c": 7.121}, "sites": [["Pd", "1a", 0, 0, 0], ["Pd", "4i", 0, 0.5, 0.2843], ["Tl", "1c", 0.5, 0.5, 0], ["Se", "1b", 0, 0, 0.5]], "relaxed_in": "r²SCAN", "starting_structure": "a calculated one from the Materials Project"}, "ground_state": {"method": "r²SCAN", "program": "dft", "energy_above_hull_meV_per_atom": 3, "magnetic_order": "none"}, "notes_on_the_results": {"notes": ["The free electrons' plasma energy is 3.42 eV (3.3 across c and 3.6 along c). The mean ε₁ first rises through zero at 0.61 eV, but with an ε₂ of 32 that is too damped to count as a plasmon. The mean ε has no plasmon up to 24 eV.", "Up to 8 eV, the mean ε₂ of the transitions between bands has a local peak of 39 at 1.3 eV. It is already over 1 at 0.3 eV, the lowest energy that is looked at, so no onset is given.", "The absorption of a small sphere of it in water has no strong, clear peak between 0.5 and 5 eV, but rises to 69 μm² per μm³ by 5 eV. The sphere's plasmon needs ε₁ near −3.5 and a small ε₂.", "From 4.22 eV to 5.13 eV, ε₁ is negative for one polarisation and positive for another, and that is the widest of several such stretches. But to count as hyperbolic it has to be larger in size than ε₂ in both, and no such range is 0.05 eV wide. Within that stretch it comes nearest at 4.60 eV, where ε is −0.74 + 6.2i across c and 1.3 + 6.8i along c."]}, "run_times": {"this_property": ["r²SCAN single point with independent-particle optics (7 atoms, 486 k-points, 61 empty bands): 20 min on 4 vCPUs (AMD EPYC)."]}}